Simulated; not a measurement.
{"property": "adsorption energy", "adsorbate": "SiHMe3", "adsorbate_name": "trimethylsilane", "adsorbate_formula": "C3H10Si", "surface": "bare Ru(0001)", "series": ["Adsorption of trimethylsilyl compounds, Me3SiX, on bare Ru(0001), changing the group X", "Adsorption of the methylsilanes on bare Ru(0001), changing the number of methyl groups", "Adsorption of SiHMe3 on the close-packed faces of bare metals, changing the metal", "Adsorption of SiHMe3 on the metals, nitrides and oxides that meet in selective deposition, changing the surface", "Adsorption of SiHMe3 on Ru(0001), changing how the surface is ended"], "definition": "The energy of the slab with one adsorbate, less those of the relaxed clean slab and the free adsorbate, so that a negative one means binding. It has no zero-point, thermal or spin–orbit term.", "method": "Plane-wave PAW DFT, with a dipole correction and Gaussian smearing of 0.2 eV, extrapolated to none. r²SCAN+rVV10 relaxed the slabs at a cutoff of 570 eV with a shifted 2×2 mesh, and their energies are single points with a shifted 3×3 mesh. rev-vdW-DF2 and vdW-DF2 each relaxed the lowest structure and its references again, with no search of its own (so a looser form may be lower in it) and with the slab scaled to its own lattice, at 510 eV (570 for vdW-DF2). The free adsorbate is in a box, at Γ with 0.01 eV of smearing, relaxed from a conformer that the learned potential OrbMol chose. The DFT code's cutoffs are the middle of a smooth edge, and its single points have its search for lower electronic states. The slab's runs have no spin.", "slab": "The slab was cut from the bulk crystal, with 4 atomic layers. The lowest 2 are held at the bulk's places. Its cell has 64 Ru, and one adsorbate on one side, which is 0.99 per nm².", "search": "The learned potential PET-MAD with D3 and another learned potential proposed poses from 240 starts and 48 further moves. DFT took a few steps in 12 trials, and went on to relax 4. The search was for the whole molecule, and didn't look for its reactions, whose products may lie much lower. Starts were put in contact, so a barrier may lie between the gas and a structure here.", "known_errors": "Against 16 measured energies of NH₃ and small organic molecules on Cu, Ag, Au and Pt, r²SCAN+rVV10 failed our check. It missed them by 0.22 eV on average (31% of their mean), always binding too strongly, and changes between like cases by 0.22 eV (42%). The other methods' errors in the energies were 11% in rev-vdW-DF2, 34% in vdW-DF2 and 55% in RPBE (4 cases). None of those adsorbates had Si. Against the RPA on its own structures, on Cu, Ru, Mo and TiN, r²SCAN+rVV10 bound molecules more strongly by 0.42 eV on average (44%, in 38 cases), and atoms and radicals by 0.45 eV (12%, in 17). rev-vdW-DF2 did so by 21% and 13%. In 70 random cases, two searches that were at least as thorough as this one differed by over 0.05 eV in five (by up to 1.2 eV, or about 50%), and in a sixth only one of them found a minimum with the molecule whole. So a lower structure is missed in a few per cent or more. In 25 cases, 1.3 to 2 times the area moved the energy by 0.02 eV on average (1%), and 0.19 at most. On ten metallic faces two more held layers moved CO's and O's energies by 0.06 eV on average (2%), and by 0.13 at most.", "adsorption_energy_eV": {"r²SCAN+rVV10": -0.57, "rev-vdW-DF2": -0.42, "vdW-DF2": -0.37}, "agreement": "The 3 functionals agree on the sign. They span 0.20 eV, or 35% of r²SCAN+rVV10's value.", "lower_product_from_another_start": {"about": "So in r²SCAN+rVV10 the whole adsorbate is at best metastable. The barrier to this wasn't calculated and may be high, and other products may lie lower.", "binding": "It is split into C3H9Si (bonded to the surface's Ru) and H (bonded to the surface's Ru). Within the adsorbate 1 Si–H bond opened.", "energy_from_the_same_zero_eV": {"r²SCAN+rVV10": -2.14, "rev-vdW-DF2": -1.81, "vdW-DF2": -0.73}}, "log10_of_the_desorption_rate_per_s": {"about": "Only an estimate, which takes the binding energy for the barrier. Its prefactor of 1e16 per second is assumed, and could be off by two or three powers of ten. Each 0.1 eV of error in the energy is about another, and r²SCAN+rVV10 mostly binds too strongly, so the true rate is probably higher, and may lie outside the range. A reaction may come first.", "150 °C": {"r²SCAN+rVV10": 9, "range_over_the_functionals": [9, 12]}, "300 °C": {"r²SCAN+rVV10": 11, "range_over_the_functionals": [11, 13]}}, "in_r²SCAN+rVV10": {"geometry": {"about": "A bond here is a distance within 0.4 Å of the sum of two covalent radii, or 0.3 Å with H.", "binding": "1 of its H is bonded to 1 Ru of the surface.", "bonds_to_the_surface": {"adsorbate H (which had bonds to 1 C) to surface Ru": {"ang": [2.02], "bond_index_ICOBI": [0.07]}}, "height_of_its_lowest_C_over_the_outermost_Ru_ang": 2.81, "its_most_changed_bonds_free_and_adsorbed_ang": {"C–H": [[1.093, 1.126], [1.093, 1.102], [1.093, 1.097], [1.092, 1.091]], "Si–C": [[1.87, 1.886], [1.87, 1.865], [1.87, 1.866]]}, "largest_move_in_the_slab_but_for_H_ang": {"Ru": 0.04}, "shortest_distance_to_its_periodic_images_ang": 6.07}, "parts_of_the_energy_eV": {"straining_the_slab": 0.03, "straining_the_adsorbate": 0.08, "between_its_periodic_images_without_the_slab": 0.0, "joining_the_two_in_those_shapes": -0.68}, "rVV10's_term_within_the_whole_eV": -0.43, "bader_charges_e": {"net_on_the_adsorbate's_atoms": 0.0, "at_its_closest_bonds_before_and_after": {"adsorbate H (which had bonds to 1 C)": [0.0, -0.04], "surface Ru": [-0.06, 0.0]}}, "dipole_of_the_free_adsorbate_debye": 0.62, "work_function_clean_and_covered_eV": [5.15, 4.6], "d_band_centre_of_the_clean_site_from_the_fermi_level_eV": {"Ru": -1.59}, "structure": {"about": "In Å, from the slab's nearest atom, with z along the outward normal.", "cell_ang": [[10.788, 0.0, 0.0], [-5.394, 9.343, 0.0], [0.0, 0.0, 27.0]], "adsorbate": ["Si -1.25 -0.48 4.02", "H -0.87 0.06 5.35", "C -1.35 -2.34 4.06", "H -0.39 -2.79 4.33", "H -1.63 -2.73 3.07", "H -2.10 -2.69 4.77", "C 0.07 0.02 2.78", "H 1.10 -0.21 3.08", "H 0.01 1.09 2.52", "H -0.17 -0.64 1.90", "C -2.88 0.25 3.47", "H -2.82 1.34 3.35", "H -3.18 -0.18 2.50", "H -3.69 0.03 4.17"], "nearest_atoms_of_the_slab": ["Ru 0.00 0.00 0.00", "Ru -2.72 0.00 -0.03", "Ru -1.37 -2.37 -0.04", "Ru 1.35 -2.36 -0.04", "Ru 1.36 2.35 -0.04", "Ru -1.37 2.35 -0.04", "Ru -5.41 -0.01 -0.04", "Ru -4.05 -2.34 -0.04", "Ru 2.71 0.00 -0.04", "Ru -4.05 2.34 -0.04", "Ru -2.71 -4.67 -0.04"]}}, "as_the_other_functionals_relaxed_it": {"rev-vdW-DF2": {"lattice_longer_by_percent": 0.5, "bond_from_its_H_to_Ru_ang": 2.02}, "vdW-DF2": {"lattice_longer_by_percent": 3.6, "binding": "No atom of it is within bonding distance of the surface, and it has no ordinary hydrogen bond.", "distance_from_its_H_to_Ru_ang": 2.82}}, "orbital_levels_from_the_vacuum_eV": {"about": "An empty level within 1.2 eV of the vacuum is left out.", "r²SCAN+rVV10": {"free_adsorbate": {"highest_filled": -7.49}}}, "runs_below": "They are those on the slab with its adsorbate, and any that ran out of memory. The references' had like inputs, and are left out with their warnings. The first steps were stopped after six on purpose, which the DFT code can call a failure.", "run_times": ["relaxations with a learned potential, and not DFT (78 atoms): 32 s on one shared H100.", "search for poses with the learned potential PET-MAD-S 1.6.0 and D3 (78 atoms): 964 s on 16 vCPUs (AMD EPYC).", "r²SCAN+rVV10 first steps from several poses in the DFT code, 4 runs (78 atoms): 571 to 1,613 s each on 8 vCPUs (AMD EPYC, Intel Xeon).", "r²SCAN+rVV10 relaxation, 4 runs (78 atoms): 170 to 1,243 s each on 8 vCPUs (AMD EPYC, Intel Xeon).", "r²SCAN+rVV10 single point, 2 runs (78 atoms): 644 to 879 s each on 8 vCPUs (AMD EPYC).", "rev-vdW-DF2 relaxation, 2 runs (78 atoms): 143 to 309 s each on 8 vCPUs (AMD EPYC).", "rev-vdW-DF2 single point, 2 runs (78 atoms): 84 to 152 s each on 8 vCPUs (AMD EPYC).", "vdW-DF2 relaxation, 2 runs (78 atoms): 789 to 1,079 s each on 8 vCPUs (AMD EPYC, Intel Xeon).", "vdW-DF2 single point, 2 runs (78 atoms): 79 to 168 s each on 8 vCPUs (AMD EPYC)."]}